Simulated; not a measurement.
{"formula": "C21H12", "space_group": "R3c", "property": "effective masses", "method": {"name": "r²SCAN+rVV10 without spin–orbit coupling or phonons, as the bare bands' conductivity masses, averaged over each edge's carriers at 300 K", "program": "The DFT code and BoltzTraP2 26.3.1"}, "notes": ["A carrier's mass is the harmonic mean over directions.", "The distance to the next band is the least at one k-point, among the states within 0.1 eV of the edge.", "Values are capped at 50 mₑ. A heavier mass is only rough, and the interpolation's noise can make it far too light.", "Coordinates of k are in the reciprocal axes of the conventional cell.", "The remaining notes are on the crystal's structure and ground state.", "In a crystal of molecules, the gap in r²SCAN+rVV10 was typically 35 to 45% narrower than by G₀W₀ in our tests."], "structure": {"cell": {"a": 16.435, "c": 7.479}, "sites": [["C", "18b", 0.0098, 0.2037, 0], ["C", "18b", 0.0401, 0.223, 0.5275], ["C", "18b", 0.0449, 0.0984, 0.3787], ["C", "18b", 0.0916, 0.1857, 0.9619], ["C", "18b", 0.0985, 0.0464, 0.8787], ["C", "18b", 0.1638, 0.4371, 0.1937], ["C", "18b", 0.1853, 0.0778, 0.9609], ["H", "18b", 0.0102, 0.2243, 0.1393], ["H", "18b", 0.0137, 0.2605, 0.9165], ["H", "18b", 0.0442, 0.4506, 0.266], ["H", "18b", 0.1351, 0.371, 0.2658]], "relaxed_in": "r²SCAN+rVV10", "starting_structure": "a measured one from the Crystallography Open Database"}, "values": {"electron_mass_mₑ": 4.0, "electron_masses_by_direction_mₑ": {"in the ab plane": 9.5, "along c": 1.9}, "electron_density_of_states_mass_mₑ": 7.6, "effective_density_of_conduction_states_at_300_K_per_cm3": 5.3e+20, "conduction_bottom_at": "near k = (0.25, 0.25, 0)", "distance_to_the_next_conduction_band_eV": 0.0, "hole_mass_mₑ": 7.5, "hole_masses_by_direction_mₑ": {"in the ab plane": "over 50", "along c": 2.7}, "hole_density_of_states_mass_mₑ": 12, "effective_density_of_valence_states_at_300_K_per_cm3": 1.1e+21, "valence_top_at": "zone-boundary point k = (0.5, 0.5, 0)", "distance_to_the_next_valence_band_eV": 0.0}, "ground_state": {"method": "r²SCAN+rVV10", "program": "dft", "energy_above_hull_meV_per_atom": 208, "magnetic_order": "none"}, "notes_on_the_results": {"notes": ["The valence band comes within 0.02 eV of its top at a point near k = (0.25, 0.25, 0) too.", "Holes, whose edge lies at the zone-boundary point k = (0.5, 0.5, 0): 58 mₑ in the ab plane and 2.73 along c, with a harmonic mean of 7.48. Their band comes within 0.02 eV of that edge at a point near k = (0.25, 0.25, 0), where the gap counts as direct. Their density-of-states mass, with all bands and valleys, is 12.3 mₑ. At the edge's own wavevector, the next band lies 0.04 eV lower. Among the states within 0.1 eV of the edge, that vertical distance falls to zero."], "on_the_method": {"known_error": "We have no test on crystals of molecules or on bands as narrow as its electrons' and holes', whose masses depend strongly on the functional, and whose real carriers often hop as small polarons."}}, "run_times": {"this_property": ["r²SCAN+rVV10 single point with band energies, 6 runs (66 atoms, 3×3×3 k-mesh): from 14 s (bands at 1 k-point) to 2.6 min (bands at 320 k-points) on 16 vCPUs, summing to 7.2 min.", "BoltzTraP2, band interpolation and Boltzmann transport (66 atoms, 10 bands, 198 irreducible k-points): 3 s on 4 vCPUs (Intel Xeon).", "Together these used 1.9 vCPU-hours."]}}